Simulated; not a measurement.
{"step": "H2O2* → OOH* + H*", "covered_by": "PhMe*, 2 in the cell, or 1.1 a nm²", "abbreviations": {"PhMe": "toluene, C7H8"}, "face": "Mo(110)", "about": "Part of a network of reactions for the thermal atomic layer deposition of Mo on itself. The slab was cut from the crystal at rev-vdW-DF2's lattice (a = 3.149 Å), and is 6.7 Å thick, with its lowest 50% of atoms held. In rev-vdW-DF2's tests of this slab with Cl, CO and an adatom, a finer k-mesh than the energies' moved an energy of adsorption by up to 0.03 eV (1.5%), a wider cell (where the site was the same) by 0.02 eV (0.8%), and more held layers by 0.02 eV (0.9%), where the percentages are of those energies' mean size. ", "method": "Plane-wave PAW DFT in our DFT code. rev-vdW-DF2 made the structures and vibrations, from starts that learned potentials proposed, and r²SCAN+rVV10, optB88-vdW and RPBE are single points on those structures. optB88-vdW is close kin to rev-vdW-DF2, so their agreement shows little. RPBE has no dispersion, so it binds large fragments too weakly, to the slab and to each other. A star marks what is adsorbed. Energies are electronic, with no zero-point energy unless they say so. PET-MAD ran with D3 dispersion. The slab is Mo100, with its lowest 50 atoms held, in a cell of 1.75 nm² by 25 Å, with a dipole correction. Its k-mesh is 2×2 shifted for structures and 3×3 for energies, which are extrapolated from a Gaussian smearing of 0.2 eV. Each energy had a search for lower electronic states. rev-vdW-DF2's also tested for a magnet, and the other methods have spin only where it found one. In a bond or a structure the slab's atoms are marked (s) and the layer's (l), and z is from the slab's highest atom under the layer alone. Atoms count as bonded within 1.22 times the sum of their covalent radii plus 0.1 Å, and hollows of different stacking aren't told apart. Wavenumbers are with the slab held still, so by the reduced mass the stretch of a bond to one of its atoms is too low, by up to about half where that atom is much the lighter. The layer is held still too, so the stretch of a heavy atom's bond to one of its light atoms can be several times too low. The layer's copies are spectators, and whatever the equation names is added to them. Every structure has that same count, which stay whole on the slab but are arranged anew, and its energy is taken against the layer alone, as its own search arranged it, which needn't be the lowest way. What is added can squeeze the spectators into the rest of a small cell, which can cost more than on a wide face at this coverage. Only a metal atom that is added, bare or in a complex, may bond to spectators, and not if one of its ligands is their like. Any other bond to one counts as another species, and so as another step. Whether such a layer would form, or last at a process's temperature, isn't tested here. Each reactant and product is at its lowest found, in a cell of its own with the whole layer.", "the_layer_alone_in_rev-vdW-DF2": {"copies_by_their_bonds": {"C to 1 Mo (×3); C to 2 Mo (×2); C to 3 Mo": 2}}, "search": "The learned potential PET-MAD began 36 scans and 80 guesses with the bonds half made, tried tops in 112 further arrangements of the spectators, and refined the lowest. DFT tried 4 of its lowest paths, and a lower one may exist. Moves between sites, of the spectators too, are taken to be faster than the step.", "known_errors": ["Against 15 barriers of small molecules on Ru, Rh, Ir and NiAl, derived from measurements (three are those of functionals that match molecular beams, one of them RPBE), the mean absolute error was 0.41 eV (46% of the mean size) in rev-vdW-DF2, 0.50 (55%) in r²SCAN+rVV10, 0.35 (39%) in optB88-vdW and 0.16 (18%) in RPBE. On average rev-vdW-DF2 put the 7 from the gas 0.56 eV (77%) too low, the 5 splittings on the surface 0.29 eV (31%) too low and the 3 recombinations 0.28 eV (22%) too high. In rev-vdW-DF2, 29 differences between them of over 0.2 eV (0.87 on average) were 58% off, and 86% had the right sign. So rev-vdW-DF2 missed our pass mark (0.2 eV and 25%, with differences under 50% off and 85% right in sign). RPBE met it. Trends between faces are barely tested. No measured case had a halogen, a precursor or a large ligand, or was on Mo or a silicide.", "That check is of clean faces. Among spectators only two values were checked, water's binding among O on Ru and CO's barrier to burning among O on Rh (with 0.44 of a layer, against the measured 0.5), and the mean absolute error was 0.18 eV (20% of the mean size) in rev-vdW-DF2, 0.33 (37%) in r²SCAN+rVV10, 0.18 (21%) in optB88-vdW and 0.27 (30%) in RPBE. These are too few for a pass.", "A lower arrangement may exist. A fragment that is no step's reactant has seldom had such a start.", "Of 161 random states and tops on covered faces, a search twice as long from another seed found one lower by over 0.1 eV for 29 (18%), by 1.12 eV at most, and only a higher one for 25. It found one for 1 of the 2 that had none.", "In 14 random cases with no spin in the narrower cells, VASP's r²SCAN+rVV10 gave the saddles' heights over their two ends within 0.008 eV of this program's on average (1.0% of their mean size), and 0.04 eV at worst."], "outcome": "On the lowest proposed path DFT couldn't converge this step's saddle, so the barrier is only an estimate, which may be too high or too low. The top is no stationary point: DFT relaxed it with its reacting coordinates held where PET-MAD's path was highest, and with springs on any other bond within the adsorbate that was about to part. ", "in_rev-vdW-DF2": {"apart": {"H*": "H to 3 Mo"}, "at_the_top": {"bonds_to_the_slab_Å": {"O1–Mo(s)": [2.22]}, "own_bonds_Å": {"O1–H2": 0.99, "O1–O3": 1.52, "O3–H4": 1.01}, "bader_charge_e": -0.28, "bader_charges_e": {"O1": -0.69, "H2": 0.55, "O3": -0.6, "H4": 0.46}, "work_function_eV": {"the_layer_alone": 3.99, "with_it": 4.0}, "wavenumbers_cm-1": "271i 48i 79 120 165 341 497 553 1110 1259 2920 3362", "to_the_nearest_spectators_Å": ["O3–H(l) 2.30", "O1–H(l) 2.62"], "structure_Å": "O1 0.00 0.00 2.11; H2 -0.64 -0.73 2.27; O3 -0.73 1.21 2.68; H4 -1.46 1.32 1.99; Mo(s) 0.27 -0.08 -0.09; H(l) 1.23 2.39 2.54; H(l) 1.95 -1.72 2.40"}}, "notes": ["H2O2* has no energy on this layer, as no state was found in which both stay whole, with no bond between them that would count as another species.", "OOH* has no energy on this layer, as no state was found in which both stay whole, with no bond between them that would count as another species.", "Some of the clean face's values are from a cell of another width.", "The clean face's top is no saddle."], "run_times": ["a search for a fragment's layers with the learned potential PET-MAD (175 atoms): 1,630 s on 16 vCPUs (AMD EPYC).", "anneals by molecular dynamics, and relaxations with a learned potential, and not DFT (130 atoms): 56 s on one shared H100.", "relaxations with a learned potential, and not DFT (130 atoms): 2 s on one shared H100.", "rev-vdW-DF2 relaxation of a slab in our DFT code, 4 runs (130 atoms): 280 to 447 s each on 16 vCPUs (AMD EPYC).", "rev-vdW-DF2 single point on a slab in our DFT code, with a search for lower electronic states, 3 runs (130 to 134 atoms): 67 to 724 s each on 16 vCPUs (AMD EPYC).", "a search for a fragment's poses with the learned potential PET-MAD (104 atoms): 360 s on 16 vCPUs (AMD EPYC).", "a search for a step's saddles with the learned potential PET-MAD, 2 runs (104 to 134 atoms): 4,035 to 5,713 s each on 16 vCPUs (AMD EPYC, Intel Xeon).", "a search for a fragment's poses among spectators with the learned potential PET-MAD (134 atoms): 1,100 s on 16 vCPUs (Intel Xeon).", "rev-vdW-DF2 search for a saddle and its ends in our DFT code, with the learned potential PET-MAD choosing the steps (134 atoms): 4,497 s on 16 vCPUs (AMD EPYC).", "r²SCAN+rVV10 single point on a slab in our DFT code, with a search for lower electronic states, 2 runs (130 to 134 atoms): 367 to 514 s each on 16 vCPUs (AMD EPYC, Intel Xeon).", "optB88-vdW single point on a slab in our DFT code, with a search for lower electronic states, 2 runs (130 to 134 atoms): 108 to 114 s each on 16 vCPUs (AMD EPYC).", "RPBE single point on a slab in our DFT code, with a search for lower electronic states, 2 runs (130 to 134 atoms): 120 to 249 s each on 16 vCPUs (Intel Xeon).", "rev-vdW-DF2 force constants of an adsorbate by finite differences in our DFT code (134 atoms): 1,436 s on 16 vCPUs (Intel Xeon)."]}